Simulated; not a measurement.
{"formula": "MgCd3S4", "space_group": "P-43m", "property": "point defect", "of": {"defect": "interstitial S"}, "method": {"name": "r²SCAN+rVV10 supercell at one k-point, searched from several starting structures in PBEsol, corrected for its size, and set against HSE06's band edges", "program": "VASP 6.6.1, with our DFT code for the band edges and the permittivity, and pydefect 0.10.1 for the correction", "known_error": "This sort of defect wasn't checked systematically, but donors' levels deeper than 0.1 eV were 0.4 eV from measured ones on average, and anion vacancies' 0.6 eV; formation energies were 0.5 eV off for Schottky and Frenkel pairs, nearly all in halides, and a like calculation of neutral oxygen vacancies was 0.8 eV off."}, "notes": ["Charges from +4 to −2 were calculated, in a supercell of 48 atoms whose images lie 10.0 Å apart. There, at one mean-value k-point, away from Γ, VASP relaxed 25 defect structures with PBEsol, and then, with r²SCAN+rVV10, the best at each charge that the defect held. A relaxation stops, often at its first step in the second functional, once it is predicted to gain under 4 meV more in the first or 8 meV in the second, and that gain is counted. One that runs out of steps may have up to 50 meV left. The size correction (after Kumagai and Oba) uses a static permittivity of 8.1.", "The remaining notes are on the crystal's structure and ground state.", "The gap in r²SCAN+rVV10 is typically 20 to 30% too narrow, by our tests."], "caution": "Some of these results are doubtful; see the notes after them.", "values": {"host_band_gap_eV": 2.7, "stable_charges": [2, 1, 0], "transition_levels": [{"charges": "+2/+1", "above_valence_band_eV": 0.29, "below_conduction_band_eV": 2.4}, {"charges": "+1/0", "above_valence_band_eV": 0.64, "below_conduction_band_eV": 2.06}], "formation_energy_with_fermi_level_at_valence_band_top_eV": {"+4": 1.46, "+3": 1.01, "+2": 0.61, "+1": 0.91, "0": 1.54, "-2": 7.12}, "formation_energy_with_fermi_level_in_mid_gap_eV": 1.54, "growth_for_these_energies": {"favours_the_defect": "most", "chemical_potentials_from_elements_at_0_K_eV": {"S": -0.01}, "in_equilibrium_with": ["the phases into which the crystal would decompose, in its place", "solid MgS from the Materials Project", "solid MgS₂ (structure by analogy)"]}, "opposite_growth": {"chemical_potentials_from_elements_at_0_K_eV": {"S": -1.57}, "in_equilibrium_with": ["the phases into which the crystal would decompose, in its place", "elemental Cd", "solid CdS from the Materials Project"], "adds_to_formation_energy_eV": 1.56}, "unpaired_electrons": {"+2": 0, "+1": 1, "0": 0}, "capture_of_a_carrier": {"charge_before": 1, "captures": "electron", "zero_phonon_line_eV": 2.06, "relaxation_energy_eV": 0.44, "mean_phonon_energy_meV": 36, "huang_rhys_factor": 12.1, "classical_barrier_to_nonradiative_capture_eV": 1.49, "emission_peak_if_radiative_eV": 1.62, "emission_width_at_300_K_eV": 0.38}}, "structure": {"cell": {"a": 5.798}, "sites": [["Mg", "1a", 0, 0, 0], ["Cd", "3c", 0, 0.5, 0.5], ["S", "4e", 0.2435, 0.2435, 0.2435]], "relaxed_in": "r²SCAN+rVV10", "starting_structure": "a calculated one from the Alexandria database"}, "ground_state": {"method": "r²SCAN+rVV10", "program": "our DFT code", "energy_above_hull_meV_per_atom": 17, "magnetic_order": "none"}, "notes_on_the_results": {"notes": ["Aligned by the mean electrostatic potential, HSE06's valence-band top lies 0.38 eV below r²SCAN+rVV10's, and its conduction-band bottom 0.22 eV above r²SCAN+rVV10's, whose gap is 2.09 eV with the supercell's settings. Unless it is said below, a deep level stays put while those edges move, so its depth changes by that edge's shift.", "No negative state was found to be stable in the gap (though the crossing (0/−2) lies only 0.09 eV inside the conduction band).", "At a charge of 0, it has 1 S at 2.11 Å, 1 Cd at 2.48 Å and 1 Mg at 2.51 Å, and one S atom has moved 1.0 Å away from it. At a charge of +1, with one unpaired electron and 75% of the atoms' spin on two S, it has 1 S at 2.02 Å, and one S atom has moved 1.0 Å away from it. At a charge of +2, it has 2 S at 2.07 to 2.11 Å, and one S atom has moved 0.8 Å off its site.", "At a charge of −2 it or the atoms near it can rearrange, but the best such structure that was found misses being stable by 0.18 eV where it comes nearest: it has 6 Cd at 2.59 to 2.78 Å and 4 S at 3.09 Å.", "These energies put the crystal 17 meV per atom above its competing phases of other formulas, which is within the functional's error, so it is taken as level with them, which narrows the chemical potentials' range or fixes them. From its element at 0 K, whatever else that would form, it costs 0.02 eV less.", "At a charge of +1 the defect can capture an electron from the conduction-band bottom, which frees 2.06 eV. The atoms then move, by 3.4 amu^½ Å in mass-weighted distance, and give 0.44 eV to phonons, so the emission peaks at 1.62 eV. Of that relaxation, 0.14 eV is the correction for the cell's size, mostly for the ions' polarisation beyond it. The motion and its forces are only those within the cell. By the forces that set off that motion, the phonons' mean energy is 36 meV, and so the Huang–Rhys factor is 12. That makes the band 0.30 eV wide at half its height in the cold, and 0.38 eV at 300 K. The two states' parabolas cross 1.5 eV up, which is the classical barrier to capture without light. Any error in HSE06's gap passes into these energies. Stiff modes rule the phonons' mean energy, so the Huang–Rhys factor is a lower bound. In our tests in GaN, this method's emission peaks were 0.15 to 0.9 eV too low.", "That near the valence-band top, and at so high a charge, (+2/+1) may not lie in the gap at all, given the error of the correction for the cell's size.", "With the Fermi level at the valence-band top, the formation energy is 4.66 eV at a charge of −1. By these runs that charge is never stable, and in a larger cell the defect may not keep it.", "At a charge of +4 and +3, where it isn't stable, the last carriers may be the band's own, which only so small a cell holds near the defect. The size correction reaches 3.4 eV, so the energy at a charge of +4 and +3 is less sure. The level (+2/+1) lies inside r²SCAN's own valence band, and would leave the gap if it moved with that edge to HSE06's. Each charge's spin was chosen at a k-point that splits degenerate levels, and in PBEsol unless another came close there, so a higher one may be the true one. Only its likeliest places were calculated, so a lower one may have been missed. Only the nearest neighbours are listed, so longer bonds may be left out. HSE06 often makes so wide a gap too narrow, by a few tenths of an eV or, in the widest, by over 2 eV, so levels may lie further from one edge or both than is given, and one just inside the true gap may be missed. The edges' error also passes into the formation energies of charged states, and of those with a shallow or localised carrier."]}, "run_times": {"this_property": ["Our DFT code, r²SCAN single point, 2 runs (8 atoms): 6 s (54 k-points) and 8 s (256 k-points) on 4 vCPUs (AMD EPYC).", "Our DFT code, r²SCAN single point with band energies, 3 runs (8 atoms): from 7 s (54 k-points, bands at 2 k-points) to 9 s (54 k-points, bands at 19 k-points) on 4 vCPUs (AMD EPYC), summing to 24 s.", "Our DFT code, HSE06 single point (8 atoms, 54 k-points): 14 s on 16 vCPUs (AMD EPYC).", "Our DFT code, r²SCAN DFPT Γ-point phonons, permittivity and Born charges with their ground state (8 atoms, 5×5×5 k-mesh, further k-points of its own for the field's response): 25 s on 16 vCPUs (AMD EPYC).", "pydefect, finite-size charge corrections, 36 runs: 1 to 4 s each on 4 vCPUs (AMD EPYC), summing to 77 s.", "Its runs, timed or not, include those on the perfect crystal, and any on an element, but not those behind its hull of competing phases."]}}